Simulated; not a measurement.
{"formula": "CsRbBe2As2", "space_group": "Cm", "property": "orbital make-up of the electronic states", "method": {"name": "r²SCAN+rVV10, with Löwdin's projections of the states", "program": "our DFT code", "known_error": "In our tests on 61 crystals, our DFT code and VASP agreed within 0.05 eV on a centre and 1 point on a share nine times in ten, but another choice of orbitals often changes a share by 10 to 60% of itself, and typically moves a centre by 0.1 eV, or by 0.3 for an early metal's d and 0.7 for a metal's p."}, "notes": ["Our DFT code projects the states on free atoms' orbitals, made orthogonal by Löwdin's method, and our own script averages over energy, so counts and shares are approximate.", "A shell's centre is the mean energy of the middle 80% of its filled states, over all its element's atoms, and its marks are the means around their 10% and 90% points. Its count includes its share of the bonds, so a formally empty shell has one too.", "Energies are from the valence-band top, and states are counted down to −17 eV. A shell may have gaps between its marks, so its centre is a mean and needn't be a level. Weight in a distant band can pull a mark far out, and the centre too.", "The shares of the highest filled and the lowest empty state are means over any states that are degenerate with them. Those within 0.3 eV can differ, since a flatter band nearby can outweigh that state.", "The empty d shell of Cs isn't projected on, so the other atoms' shares take in part of that weight.", "These states are calculated without spin–orbit coupling, which would split Cs 5p and Rb 4p.", "The remaining notes are on the crystal's structure and ground state.", "The gap in r²SCAN+rVV10 is typically 20 to 30% too narrow, by our tests."], "caution": "Some of these results are doubtful; see the notes after them.", "structure": {"cell": {"a": 13.736, "b": 3.85, "c": 6.463, "beta": 106.12}, "sites": [["Cs", "2a", 0, 0, 0], ["Rb", "2a", 0.1801, 0, 0.6195], ["Be", "2a", 0.3067, 0, 0.2298], ["Be", "2a", 0.8741, 0, 0.3879], ["As", "2a", 0.4491, 0, 0.5029], ["As", "2a", 0.7323, 0, 0.1129]], "relaxed_in": "r²SCAN+rVV10", "starting_structure": "a calculated one from the Open Quantum Materials Database"}, "values": {"filled_shells": {"Cs 5p": {"electrons_per_atom": 5.9, "centre_eV": -9.08, "lower_mark_eV": -9.7, "upper_mark_eV": -8.7}, "Rb 4p": {"electrons_per_atom": 6.0, "centre_eV": -12.0, "lower_mark_eV": -12.2, "upper_mark_eV": -11.7}, "As 4s": {"electrons_per_atom": 1.4, "centre_eV": -9.86, "lower_mark_eV": -11.2, "upper_mark_eV": -4.2}, "As 4p": {"electrons_per_atom": 4.0, "centre_eV": -1.88, "lower_mark_eV": -4.1, "upper_mark_eV": -0.6}}, "shares_within_0.3_eV_of_the_valence_band_top_percent": {"As 4p": 80, "the rest": 19}, "shares_within_0.3_eV_of_the_conduction_band_bottom_percent": {"As 4p": 8, "As 4s": 2, "the rest": 91}, "shares_of_the_highest_filled_state_percent": {"As 4p": 82, "the rest": 18}, "shares_of_the_lowest_empty_state_percent": {"As 4p": 7, "the rest": 93}}, "ground_state": {"method": "r²SCAN+rVV10", "program": "our DFT code", "energy_above_hull_meV_per_atom": 6, "magnetic_order": "none"}, "notes_on_the_results": {"notes": ["The highest energy at which Cs 5p holds most of the states is −8.51 eV, and the next band begins 3.90 eV above that. The highest energy at which Rb 4p holds most of the states is −11.71 eV, and the next band begins 0.40 eV above that.", "The rest of the states lies in shells that aren't named, such as most elements' outer s, or in no orbital, as between the atoms. At the conduction-band bottom it is so large that the named shells are a poor description. Most metals' empty p shells aren't projected on, so their neighbours' counts and shares take in part of that weight."]}, "run_times": {"this_property": ["Our DFT code, r²SCAN+rVV10 single point with density of states (6 atoms, 196 k-points, 2,025-point k-mesh for the density of states): 24 s on 16 vCPUs (AMD EPYC)."]}}